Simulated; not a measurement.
{"formula": "Mg6CrS8", "space_group": "Fm-3m", "property": "lattice thermal conductivity", "of": {"temperature_K": 300}, "method": {"name": "the phonons' Boltzmann equation with three-phonon, four-phonon and isotope scattering but none by electrons or spins, and wave-like tunnelling between branches, on forces from r²SCAN", "program": "The DFT code, phono3py 4.13 and FourPhonon 1.3, with our own scripts for the force constants", "known_error": "In our test on six metals, against the lattice's part in published calculations that have the electrons' scattering, three came within 15% and three were about 2 to 4 times too high, and four carbides and nitrides that we checked for their high values were 4 to 9 times too high."}, "notes": ["The crystal is taken as perfectly ordered, and any mixing of its elements on one kind of site, as in a solid solution, would usually lower the conductivity, and greatly if their masses differ widely.", "The conductivity is a mean over directions, for the perfect lattice as it is at 0 K, whether or not that survives to this temperature.", "The force constants were fitted to the forces in 42 randomly displaced supercells, without the long-range forces of Born charges, which need a gap.", "The forces are those of the ferromagnetic state that was calculated, at 0 K. Heat that the spins carry is left out, and so is their scattering of phonons. That scattering would lower the lattice's part, above all where the spins are disordered.", "In r²SCAN the crystal has no gap, or one of under 0.1 eV. Heat that electrons carry, which is most of a good metal's, is left out, and so is their scattering of phonons. In our test, InAs, InSb and black phosphorus, whose calculated gaps are under 0.1 eV, came within 13% of their measured conductivities. Cu, TiC and θ-TaN came within 15% of the lattice's part in published calculations that have that scattering, but W was 4 times as high. Al was about 2 to 3.5 times as high as published even without it. TiN, HfN, TaC and NbC, which were checked for their high values, were 4 to 9 times as high as published lattice parts.", "The strongest bonds set the cubic forces' share, which says little of a loosely held atom.", "The carriers' medians are weighted by the heat that each mode carries, and that of the free path needn't be the product of the other two. These medians follow whichever modes still carry the heat, so more scattering can raise them.", "Branches are counted from the lowest at each wavevector.", "The phonons' mesh has 729 wavevectors, and a listed mode's share of the heat is that of all its equivalent wavevectors together. The modes nearest Γ also stand for the longer waves that the mesh misses, so their shares, and those of the lowest frequencies, depend on the mesh.", "Tunnelling between branches is in the conductivity, and is left out of the shares of the heat and of the medians.", "An element's sites are numbered in the order in which the structure lists them.", "The heat capacity and the diffusivity too are the vibrations' alone.", "The supercells' electrons are smeared by 0.2 eV, which weakens any anomaly that comes from the Fermi surface.", "Wavevectors q are in the reciprocal axes of the conventional cell.", "The remaining notes are on the crystal's structure and ground state.", "Without a U, r²SCAN can turn an insulating sulfide or selenide with moments into a metal, as r²SCAN did GaV₄S₈ in our tests, though most such metals had no gap in HSE06 either.", "r²SCAN can give a metal moments that are too large, or that the real one lacks, and can choose the wrong order."], "caution": "The crystal's structure or ground state is in some doubt; see the notes after the results.", "structure": {"cell": {"a": 10.315}, "sites": [["Mg", "24d", 0, 0.25, 0.25], ["Cr", "4a", 0, 0, 0], ["S", "8c", 0.25, 0.25, 0.25], ["S", "24e", 0.2359, 0, 0]], "relaxed_in": "r²SCAN", "starting_structure": "a calculated one from the Alexandria database"}, "values": {"conductivity_W_per_m_K": 3.8, "isotopically_pure_conductivity_W_per_m_K": 3.8, "conductivity_in_100_nm_grains_W_per_m_K": 2.9, "frequency_below_which_heat_is_carried_in_100_nm_grains_cm-1": {"50%": 109, "90%": 247}, "percent_of_heat_by_the_lowest_three_branches_in_100_nm_grains": 49, "lattice_thermal_diffusivity_mm2_per_s": 1.8, "isochoric_heat_capacity_MJ_per_m3_K": 2.05, "heat_carriers": {"median_free_path_nm": 13, "median_speed_km_per_s": 3.0, "median_lifetime_ps": 3.8, "percent_of_heat_capacity_that_carries_half_the_heat": 1.2}, "frequency_below_which_heat_is_carried_cm-1": {"50%": 72, "90%": 237}, "percent_of_heat_by_frequency_cm-1": {"0 to 50": 36, "50 to 100": 25, "100 to 150": 8, "150 to 200": 13, "200 to 250": 11, "250 to 300": 6, "over 300": 1}, "percent_of_heat_by_branch": {"1": 25, "2": 16, "3": 21, "4": 1, "5": 2, "6": 2, "7 to 45": 34}, "modes_that_carry_the_most_heat": [{"branch": 3, "at": "q = (1/9, 1/9, 1/9)", "equivalent_wavevectors": 8, "frequency_cm-1": 39, "speed_km_per_s": 6.1, "lifetime_ps": 31, "percent_of_heat": 11.1}, {"branch": 1, "at": "q = (2/9, 0, 0)", "equivalent_wavevectors": 6, "frequency_cm-1": 23, "speed_km_per_s": 3.2, "lifetime_ps": 69, "percent_of_heat": 4.7}, {"branch": 2, "at": "q = (2/9, 0, 0)", "equivalent_wavevectors": 6, "frequency_cm-1": 23, "speed_km_per_s": 3.2, "lifetime_ps": 69, "percent_of_heat": 4.7}, {"branch": 1, "at": "q = (2/9, 2/9, 0)", "equivalent_wavevectors": 12, "frequency_cm-1": 33, "speed_km_per_s": 3.2, "lifetime_ps": 36, "percent_of_heat": 4.1}, {"branch": 1, "at": "q = (4/9, 2/9, 0)", "equivalent_wavevectors": 24, "frequency_cm-1": 51, "speed_km_per_s": 3.1, "lifetime_ps": 14, "percent_of_heat": 2.5}, {"branch": 3, "at": "q = (2/9, 2/9, 0)", "equivalent_wavevectors": 12, "frequency_cm-1": 64, "speed_km_per_s": 5.7, "lifetime_ps": 6.8, "percent_of_heat": 2.4}, {"branch": 1, "at": "q = (1/3, 1/9, 1/9)", "equivalent_wavevectors": 24, "frequency_cm-1": 40, "speed_km_per_s": 3.3, "lifetime_ps": 9.7, "percent_of_heat": 2.1}, {"branch": 2, "at": "q = (1/3, 1/9, 1/9)", "equivalent_wavevectors": 24, "frequency_cm-1": 43, "speed_km_per_s": 3.6, "lifetime_ps": 7.2, "percent_of_heat": 2.0}], "heat_capacity_weighted_anharmonic_linewidth_percent_of_frequency": 2.2, "cubic_forces_at_classical_thermal_displacements_percent_of_harmonic": 21, "four_phonon_percent_of_heat_carrying_phonons_scattering": 9, "tunnelling_percent_of_conductivity": 17}, "ground_state": {"method": "r²SCAN", "program": "dft", "energy_above_hull_meV_per_atom": 71, "magnetic_order": "ferromagnetic", "kind_of_order_is_decided_in_this_method": false}, "notes_on_the_results": {"notes": ["The conductivity would be 10% higher without four-phonon scattering, and unchanged in the relaxation-time approximation.", "Our own correction for the longest sound waves, which phono3py's mesh samples poorly, gives 10% of the conductivity.", "The grains' walls are taken to scatter every phonon. The conductivity in grains includes 0.64 W/(m K) of tunnelling, which was calculated again with the walls' scattering added to the modes' widths.", "Tunnelling isn't calculated again for the mean values without four-phonon scattering and with one isotope of each element, but is held at 0.64 W/(m K).", "By the fitted force constants, the lowest optical mode at Γ is 120 cm⁻¹, with 43% of its kinetic energy on Mg, 33% on S (27% on S2) and 24% on Cr; and the lowest mode of the waves that double the cell, at L, is 81 cm⁻¹, moving the atoms mostly across the wavevector, with 48% of its kinetic energy on S (45% on S2), 40% on Cr and 12% on Mg. A mode can be low because its atoms are heavy, so these shares needn't show which atom is held most loosely. But a separate calculation by frozen waves gave 92 cm⁻¹ for the lowest optical mode at Γ. So at least one of the two calculations is off there, and the conductivity may be too.", "A separate calculation of its harmonic spectrum, by frozen waves, found no imaginary mode at its own wavevectors.", "The remaining notes are on the crystal's structure and ground state.", "The magnetic order is undecided, since the lowest states are too close to rank with confidence.", "The ground state's Fermi level lies about 0.2 eV below a gap of about 2.1 eV, with 1 hole between them for every 15 atoms."]}, "run_times": {"this_property": ["Drawing of randomly displaced supercells: 1 s on 4 vCPUs (AMD EPYC).", "r²SCAN single point, 46 runs (spin-polarised): from 23 s (60 atoms, 16 k-points) to 5.2 min (75 atoms, 50 k-points) on 16 vCPUs, summing to 78 min.", "phono3py and FourPhonon, phonon Boltzmann transport with three-phonon scattering and randomly sampled four-phonon processes, after a fit of force constants to given forces (15 atoms, 729 three-phonon q-points): 86 s on 16 vCPUs (Intel Xeon).", "Together these used 21 vCPU-hours."]}}